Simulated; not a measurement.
{"material": "amorphous SiO₂/largely crystalline HfO₂ with an oxide layer of 75% Zr and 25% Nd", "family": "dipole layers between amorphous silica and largely crystalline hafnia", "design": {"dopant": "Zr", "codopant": "Nd", "share": 25}, "added_cations_1e14_per_cm2": {"Nd": 1.81, "Zr": 5.44}, "method": "Learned potentials made this structure. NEP89 quenched the two films, and PET-MAD relaxed them, and then, with every mass set to 25 u, melted the middle of the stack at 5000 K, held it at 3200 K for 4.5 ps, cooled it to 1400 K in 9 ps and then to 100 K, and relaxed it. r²SCAN in our DFT code at 500 eV (PAW, Γ point, dipole correction) then relaxed it for up to 12 steps, towards 0.12 eV/Å. Atoms tagged 0 stayed where the potentials put them, and those tagged 2 moved as one body. The undoped stacks' and crystalline oxides' values were calculated beforehand in our DFT code, with the same PAW files. A threshold shift is the vacuum step of a blank, which is the same stack with a layer of HfO₂, less this stack's. The learned potential is poor for open 4f shells, so it melted La in place of Nd, and only the DFT relaxation tells the two apart. There Nd is trivalent, with its 4f electrons held in the core, so their levels are left out of the gap.", "check_against_measurements": "This method missed its check: for six elements, differences between mean shifts were 0.32 V off, where 0.25 was allowed and predicting no change gives 0.44. That supports a large change's direction, and not its size. The other quantities are unchecked. No measured shift was compared for Nd. No measured shift was compared for Zr.", "limits": "There is no silicon channel, gate metal or fixed charge, and the layer was put at the interface by hand. The potentials have no explicit long-range electrostatics. PET-MAD's energies favour large dipoles more than r²SCAN's do, so it probably exaggerates differences between layers. The slab's free faces can set its gap. The melt's height is fixed by an assumed volume for each oxide, which the added thickness mostly repeats.", "note": "This is one small glass. Its step scatters from glass to glass by 0.6 to 1.2 V, depending on the layer, so only the mean of many is a prediction. A state's shares are as our DFT code divides it among the atoms, and another division would give other shares.", "caution": "Some of these results are doubtful; see the notes after them.", "zero_of_the_shifts": "The blank only adds HfO₂ to HfO₂, which should shift nothing, yet its vacuum step lies 0.26 ± 0.05 V from that of the stack with no layer, for an unknown cause. So the zero of these shifts is unsure by about that much, and those from the blank were mostly more negative than the measured ones. This layer's mean shift is negative from the blank and positive from the stack with no layer, so the calculation doesn't show which way it moves a threshold.", "threshold_shift_of_all_cells_V": {"mean": -0.208, "standard_error": 0.073, "cells": 128, "mean_from_the_stack_with_no_layer": 0.056}, "r2SCAN": {"vacuum_step_hafnia_less_silica_eV": -1.695, "slab_gap_eV": 3.851, "highest_filled_state_shares": {"Si": 0.04, "O": 0.95, "Hf": 0.0, "Zr": 0.0, "Nd": 0.01}, "lowest_empty_state_shares": {"Si": 0.0, "O": 0.41, "Hf": 0.55, "Zr": 0.03, "Nd": 0.0}, "threshold_shift_V": 0.454, "largest_force_left_eV_per_angstrom": 0.465, "dopants": {"Nd": {"effective_coordination_number": 5.18, "oxygen_bond_angstrom": 2.341, "share_of_its_oxygens_on_Si": 0.67, "share_of_its_oxygens_on_Hf": 0.33}, "Zr": {"effective_coordination_number": 5.29, "oxygen_bond_angstrom": 2.091, "share_of_its_oxygens_on_Si": 0.39, "share_of_its_oxygens_on_Hf": 0.65}}, "Si_O_Si_bridges": 39, "oxygens_on_one_Si": 18, "O_O_bonds": 0}, "structure_from_the_learned_potentials": {"cell_angstrom": [10.5, 10.5, 29.0], "elements": "Si Si O O O O Si Si O Si Si Si O O Si O O O O O Si Si Si O Si Si O O Si Si O Si O O O O O Si Si O O O O O O O O O O O Si O Si O O O Si O O O Si O O O O O O O O Si Si O O O O O Hf Hf Hf O O O Hf O O O O O Hf O Hf O Hf O O O O Hf O O Hf O Hf Hf Hf O O Hf Hf O Hf O O O O O Hf O O O O O Hf Hf Hf O Hf O Hf O O O O O O Hf O O O O O Hf O Hf O Zr Zr O O O Nd O Zr O O O Zr Zr O Zr Nd O O O O O O", "tags": "11101110100010000010101010011111000100001110011001001010010111100110010111211111121212222121212112221222111211222212111221212112221111222222112111111111111111111111111", "positions_angstrom": [[1.293, 9.334, 12.131], [8.018, 1.163, 9.076], [2.037, 5.748, 9.479], [2.651, 1.291, 7.103], [1.513, 9.87, 13.662], [8.905, 1.244, 12.753], [4.463, 6.79, 11.268], [8.625, 1.405, 5.994], [7.413, 5.556, 11.357], [2.862, 2.906, 7.034], [1.826, 6.92, 8.387], [10.411, 3.842, 5.944], [3.444, 6.172, 12.377], [6.499, 3.457, 7.267], [7.624, 4.631, 7.311], [4.256, 3.054, 6.112], [7.015, 5.874, 6.488], [8.949, 10.359, 5.571], [0.734, 2.28, 20.295], [7.37, 8.236, 5.446], [9.978, 0.968, 11.564], [3.783, 0.12, 7.141], [3.208, 4.602, 9.766], [3.461, 9.398, 6.11], [7.488, 0.499, 13.068], [7.291, 8.768, 8.652], [8.755, 1.414, 7.637], [0.616, 3.287, 17.825], [6.067, 2.071, 11.028], [8.161, 6.098, 10.013], [6.523, 0.701, 11.764], [6.997, 4.684, 12.633], [2.096, 7.242, 5.241], [6.136, 8.044, 7.762], [7.091, 1.838, 5.508], [0.821, 1.85, 11.794], [9.135, 4.276, 6.857], [0.604, 6.722, 5.728], [6.324, 7.329, 6.298], [3.176, 3.6, 8.492], [10.384, 9.906, 11.612], [9.746, 10.4, 15.712], [6.946, 2.248, 9.674], [7.843, 4.937, 8.875], [9.776, 2.42, 5.362], [7.569, 7.643, 9.798], [1.642, 8.38, 9.107], [1.421, 3.504, 6.527], [3.222, 7.095, 7.564], [2.484, 3.824, 10.989], [3.409, 7.758, 6.085], [8.639, 8.682, 7.693], [0.98, 4.828, 15.416], [4.869, 7.239, 5.577], [3.897, 7.958, 10.298], [10.0, 7.893, 5.463], [8.78, 8.806, 6.044], [2.457, 10.04, 11.072], [7.026, 10.352, 8.9], [9.725, 6.136, 10.279], [2.409, 0.134, 14.774], [3.71, 3.238, 13.333], [5.923, 5.462, 13.567], [5.224, 0.85, 6.916], [3.758, 9.966, 8.602], [6.353, 3.26, 12.13], [4.543, 5.448, 10.206], [0.204, 5.249, 5.107], [0.657, 6.54, 7.345], [2.96, 9.13, 9.756], [5.748, 2.313, 6.395], [9.245, 1.138, 10.123], [3.835, 2.39, 19.522], [4.088, 5.461, 18.669], [7.796, 2.34, 23.887], [6.385, 0.631, 18.226], [5.022, 2.121, 14.549], [7.528, 2.474, 18.252], [7.476, 8.435, 19.013], [8.579, 3.75, 19.326], [1.551, 5.307, 13.97], [2.547, 5.845, 23.881], [5.082, 4.056, 19.779], [10.238, 2.343, 23.83], [7.675, 9.038, 17.132], [7.798, 5.839, 23.882], [2.54, 9.344, 23.885], [10.192, 7.596, 21.873], [8.943, 7.592, 23.46], [4.64, 1.159, 16.229], [6.356, 9.34, 22.36], [8.327, 7.311, 14.826], [8.944, 0.589, 23.462], [10.348, 5.892, 15.966], [7.469, 4.087, 22.07], [5.617, 8.994, 15.128], [8.701, 6.918, 19.116], [3.69, 0.591, 23.46], [4.942, 0.59, 21.875], [7.471, 0.588, 22.074], [2.101, 9.323, 17.857], [4.943, 7.589, 21.873], [3.69, 7.593, 23.457], [3.693, 4.092, 23.462], [10.362, 0.498, 19.699], [0.245, 8.329, 17.621], [5.894, 3.681, 18.003], [1.107, 5.845, 22.354], [9.282, 8.548, 16.102], [5.972, 5.89, 20.277], [6.356, 5.839, 22.359], [7.47, 7.591, 22.072], [4.942, 4.09, 21.877], [10.194, 0.591, 21.874], [5.948, 9.236, 20.232], [10.239, 5.844, 23.827], [8.659, 4.824, 15.492], [8.993, 9.431, 19.801], [9.171, 1.236, 18.249], [2.22, 7.596, 22.066], [2.222, 0.594, 22.068], [0.754, 5.804, 20.137], [6.356, 2.337, 22.36], [10.459, 3.985, 19.588], [1.104, 9.345, 22.355], [4.426, 6.534, 15.451], [5.042, 0.722, 19.758], [10.234, 9.345, 23.829], [1.107, 2.344, 22.357], [2.545, 2.344, 23.886], [1.672, 1.391, 15.538], [2.408, 4.583, 16.135], [6.332, 2.331, 20.228], [4.849, 3.864, 15.589], [4.981, 9.34, 23.828], [8.944, 4.089, 23.457], [4.987, 2.34, 23.834], [4.989, 5.844, 23.833], [7.792, 9.34, 23.893], [2.221, 4.093, 22.07], [10.476, 3.53, 15.232], [5.387, 9.854, 16.832], [10.193, 4.09, 21.872], [4.504, 7.312, 19.659], [1.047, 9.394, 20.168], [3.702, 5.199, 14.151], [6.55, 7.817, 13.843], [1.318, 7.776, 12.063], [3.566, 0.796, 13.782], [5.533, 7.842, 18.042], [0.823, 5.673, 11.743], [8.344, 2.96, 16.46], [5.318, 5.482, 16.855], [3.931, 10.175, 18.415], [4.475, 1.935, 10.784], [5.636, 7.553, 12.066], [10.468, 7.624, 19.635], [2.85, 2.038, 11.932], [6.781, 1.304, 14.294], [10.211, 1.754, 16.447], [2.867, 2.62, 17.35], [7.223, 5.62, 16.597], [7.617, 9.424, 13.308], [8.308, 4.485, 13.582], [1.171, 0.594, 18.069], [2.843, 9.575, 15.982], [2.705, 7.795, 19.021]]}, "structure_after_r2SCAN": {"cell_angstrom": [10.5, 10.5, 29.0], "elements": "Si Si O O O O Si Si O Si Si Si O O Si O O O O O Si Si Si O Si Si O O Si Si O Si O O O O O Si Si O O O O O O O O O O O Si O Si O O O Si O O O Si O O O O O O O O Si Si O O O O O Hf Hf Hf O O O Hf O O O O O Hf O Hf O Hf O O O O Hf O O Hf O Hf Hf Hf O O Hf Hf O Hf O O O O O Hf O O O O O Hf Hf Hf O Hf O Hf O O O O O O Hf O O O O O Hf O Hf O Zr Zr O O O Nd O Zr O O O Zr Zr O Zr Nd O O O O O O", "tags": "11101110100010000010101010011111000100001110011001001010010111100110010111211111121212222121212112221222111211222212111221212112221111222222112111111111111111111111111", "positions_angstrom": [[1.209, 9.205, 12.0], [8.008, 1.161, 9.066], [1.998, 5.745, 9.483], [2.651, 1.291, 7.103], [1.442, 9.583, 13.562], [8.805, 1.097, 12.76], [4.385, 6.74, 11.242], [8.625, 1.405, 5.994], [7.342, 5.451, 11.331], [2.862, 2.906, 7.034], [1.826, 6.92, 8.387], [10.411, 3.842, 5.944], [3.406, 6.115, 12.383], [6.499, 3.457, 7.267], [7.624, 4.631, 7.311], [4.256, 3.054, 6.112], [7.015, 5.874, 6.488], [8.949, 10.359, 5.571], [0.741, 1.669, 20.058], [7.37, 8.236, 5.446], [9.889, 0.865, 11.572], [3.783, 0.12, 7.141], [3.146, 4.576, 9.761], [3.461, 9.398, 6.11], [7.422, 0.258, 12.99], [7.291, 8.768, 8.652], [8.755, 1.414, 7.637], [0.53, 2.746, 17.614], [5.985, 1.95, 10.97], [8.138, 6.066, 10.034], [6.435, 0.588, 11.724], [6.927, 4.528, 12.566], [2.096, 7.242, 5.241], [6.136, 8.044, 7.762], [7.091, 1.838, 5.508], [0.724, 1.741, 11.827], [9.135, 4.276, 6.857], [0.604, 6.722, 5.728], [6.324, 7.329, 6.298], [3.176, 3.6, 8.492], [10.291, 9.806, 11.56], [9.804, 9.901, 15.52], [6.929, 2.228, 9.684], [7.843, 4.937, 8.875], [9.776, 2.42, 5.362], [7.586, 7.622, 9.788], [1.612, 8.401, 9.035], [1.421, 3.504, 6.527], [3.222, 7.095, 7.564], [2.376, 3.754, 10.924], [3.409, 7.758, 6.085], [8.639, 8.682, 7.693], [0.985, 4.356, 15.27], [4.869, 7.239, 5.577], [3.814, 7.919, 10.282], [10.0, 7.893, 5.463], [8.78, 8.806, 6.044], [2.362, 10.021, 11.007], [7.026, 10.352, 8.9], [9.681, 6.063, 10.374], [2.403, -0.144, 14.59], [3.595, 3.045, 13.178], [5.901, 5.389, 13.49], [5.224, 0.85, 6.916], [3.758, 9.966, 8.602], [6.187, 3.107, 12.145], [4.482, 5.395, 10.201], [0.204, 5.249, 5.107], [0.657, 6.54, 7.345], [2.928, 9.114, 9.714], [5.748, 2.313, 6.395], [9.212, 1.121, 10.128], [3.918, 1.69, 19.292], [4.029, 4.77, 18.568], [7.855, 1.676, 23.652], [6.367, 0.146, 17.812], [4.968, 1.929, 14.267], [7.566, 1.918, 18.005], [7.582, 7.651, 18.745], [8.544, 3.186, 19.144], [1.527, 5.014, 13.888], [2.605, 5.18, 23.645], [5.117, 3.38, 19.556], [10.297, 1.679, 23.595], [7.956, 8.307, 16.973], [7.857, 5.174, 23.647], [2.598, 8.68, 23.649], [10.251, 6.931, 21.638], [9.002, 6.928, 23.224], [4.442, 1.046, 15.97], [6.415, 8.676, 22.124], [8.52, 6.937, 14.463], [9.002, -0.075, 23.227], [10.366, 5.404, 15.881], [7.528, 3.422, 21.835], [5.743, 8.533, 14.994], [8.885, 6.186, 18.898], [3.749, -0.073, 23.225], [5.001, -0.074, 21.64], [7.53, -0.077, 21.838], [2.204, 8.759, 17.645], [5.002, 6.925, 21.638], [3.749, 6.929, 23.222], [3.751, 3.428, 23.226], [10.403, -0.139, 19.449], [0.434, 7.754, 17.365], [5.946, 3.161, 17.762], [1.165, 5.181, 22.118], [9.482, 7.999, 15.846], [6.037, 5.172, 20.082], [6.415, 5.175, 22.123], [7.529, 6.927, 21.836], [5.001, 3.426, 21.642], [10.252, -0.073, 21.639], [6.086, 8.631, 19.972], [10.298, 5.18, 23.592], [8.678, 4.348, 15.344], [9.108, 8.721, 19.542], [9.198, 0.672, 18.034], [2.279, 6.931, 21.83], [2.28, -0.07, 21.833], [0.855, 5.154, 19.93], [6.414, 1.673, 22.125], [10.417, 3.395, 19.415], [1.162, 8.68, 22.119], [4.19, 6.128, 15.609], [5.176, 0.048, 19.496], [10.293, 8.68, 23.594], [1.166, 1.679, 22.121], [2.604, 1.68, 23.65], [1.637, 1.026, 15.423], [2.409, 3.992, 15.943], [6.416, 1.657, 19.976], [5.026, 3.615, 15.265], [5.04, 8.676, 23.592], [9.002, 3.424, 23.222], [5.046, 1.676, 23.598], [5.048, 5.18, 23.598], [7.85, 8.676, 23.657], [2.28, 3.429, 21.835], [10.471, 3.088, 14.996], [5.182, 9.748, 16.377], [10.252, 3.425, 21.636], [4.541, 6.602, 19.497], [1.144, 8.782, 19.938], [3.683, 4.99, 14.094], [6.726, 7.534, 13.604], [1.304, 7.674, 11.819], [3.48, 0.564, 13.556], [5.715, 6.921, 17.978], [0.842, 5.576, 11.719], [8.348, 2.463, 16.231], [5.41, 5.039, 16.754], [4.081, 9.549, 18.11], [4.409, 1.818, 10.67], [5.631, 7.467, 11.924], [10.598, 6.996, 19.382], [2.742, 1.893, 11.779], [6.642, 0.84, 14.303], [10.179, 1.276, 16.192], [2.732, 2.123, 17.292], [7.307, 5.241, 16.404], [7.676, 9.192, 13.051], [8.225, 4.141, 13.45], [1.29, 0.016, 17.917], [2.983, 9.29, 15.736], [2.808, 7.228, 18.806]]}, "notes_on_the_results": {"known_limit": "Where our DFT code holds a lanthanide's 4f shell in the core, it uses pslibrary's PAW files with an added f projector. That projector was set by agreement with VASP, so a repeat in VASP isn't wholly independent. "}, "run_times": ["melt and quench of 2 cells with the learned potential PET-MAD, 64 runs (167 atoms): 2,151 to 5,577 s each on 4 vCPUs (AMD EPYC, Intel Xeon).", "r²SCAN relaxation in our DFT code, 128 runs (167 atoms): 138 to 775 s each on 16 vCPUs (AMD EPYC, Intel Xeon).", "HSE06 single point in our DFT code, 4 runs (167 atoms): 468 to 963 s each on 16 vCPUs (AMD EPYC, Intel Xeon)."]}